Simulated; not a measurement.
{"formula": "SrB2S4", "space_group": "P2_1/c", "property": "point defect", "of": {"defect": "interstitial Sr"}, "method": {"name": "r²SCAN supercell at one k-point, searched from several starting structures in PBEsol, corrected for its size, and set against HSE06's band edges", "program": "VASP 6.6.1, with our DFT code for the band edges and the permittivity, and pydefect 0.10.1 for the correction", "known_error": "This sort of defect wasn't checked systematically, but donors' levels deeper than 0.1 eV were 0.4 eV from measured ones on average, and anion vacancies' 0.6 eV; formation energies were 0.5 eV off for Schottky and Frenkel pairs, nearly all in halides, and a like calculation of neutral oxygen vacancies was 0.8 eV off."}, "notes": ["Charges from +2 to 0 were calculated, in a supercell of 84 atoms whose images lie 10.3 Å apart. There, at one mean-value k-point, away from Γ, VASP relaxed eight defect structures with PBEsol, and then, with r²SCAN, the best at each charge that the defect held. A relaxation stops, often at its first step in the second functional, once it is predicted to gain under 4 meV more in the first or 8 meV in the second, and that gain is counted. One that runs out of steps may have up to 50 meV left. The size correction (after Kumagai and Oba) uses a static permittivity of 8.4 to 10.9 by axis.", "The remaining notes are on the crystal's structure and ground state.", "The gap in r²SCAN is typically 20 to 30% too narrow, by our tests."], "caution": "Some of these results are doubtful; see the notes after them.", "structure": {"cell": {"a": 6.512, "b": 14.204, "c": 6.12, "beta": 109.98}, "sites": [["Sr", "4e", 0.1889, 0.1032, 0.3043], ["B", "4e", 0.2709, 0.7278, 0.8202], ["B", "4e", 0.4657, 0.5839, 0.5689], ["S", "4e", 0.0857, 0.7389, 0.0062], ["S", "4e", 0.2673, 0.0075, 0.8563], ["S", "4e", 0.3708, 0.5998, 0.8301], ["S", "4e", 0.4724, 0.1957, 0.0609]], "relaxed_in": "r²SCAN", "starting_structure": "a measured one from the Crystallography Open Database"}, "values": {"host_band_gap_eV": 3.83, "stable_charges": [2, 1, 0], "further_charges_may_be_stable": true, "transition_levels": [{"charges": "+2/+1", "above_valence_band_eV": 2.47, "below_conduction_band_eV": 1.36}, {"charges": "+1/0", "above_valence_band_eV": 3.21, "below_conduction_band_eV": 0.61}], "formation_energy_with_fermi_level_at_valence_band_top_eV": {"+2": 1.51, "+1": 3.98, "0": 7.2}, "formation_energy_with_fermi_level_in_mid_gap_eV": 5.34, "growth_for_these_energies": {"favours_the_defect": "most", "chemical_potentials_from_elements_at_0_K_eV": {"Sr": -4.29}, "in_equilibrium_with": ["solid Sr₃B₂S₆ from the Materials Project", "solid B₆S from our own calculations"]}, "opposite_growth": {"chemical_potentials_from_elements_at_0_K_eV": {"Sr": -4.96}, "in_equilibrium_with": ["solid BS₂"], "adds_to_formation_energy_eV": 0.66}, "unpaired_electrons": {"+2": 0, "+1": 1, "0": 2}, "capture_of_a_carrier": {"charge_before": 1, "captures": "hole", "zero_phonon_line_eV": 2.47, "relaxation_energy_eV": 0.25, "mean_phonon_energy_meV": 44, "huang_rhys_factor": null, "classical_barrier_to_nonradiative_capture_eV": 4.93, "emission_peak_if_radiative_eV": 2.22, "emission_width_at_300_K_eV": 0.3}}, "ground_state": {"method": "r²SCAN", "program": "our DFT code", "energy_above_hull_meV_per_atom": 0, "magnetic_order": "none"}, "notes_on_the_results": {"notes": ["Aligned by the mean electrostatic potential, HSE06's valence-band top lies 0.42 eV below r²SCAN's, and its conduction-band bottom 0.27 eV above r²SCAN's, whose gap is 3.13 eV with the supercell's settings. Unless it is said below, a deep level stays put while those edges move, so its depth changes by that edge's shift.", "At a charge of +2, it has 5 S at 2.69 to 2.89 Å and 2 B at 2.88 to 2.99 Å. At a charge of +1, with one unpaired electron and 35% of the atoms' spin on one Sr, it has 5 S at 2.71 to 2.89 Å and 2 B at 2.89 to 3.18 Å, and one S atom has moved 0.8 Å away from it. At a charge of 0, with two unpaired electrons and 54% of the atoms' spin on two Sr and two B, it has 5 S at 2.70 to 2.88 Å and 2 B at 2.88 to 3.15 Å, and one S atom has moved 0.7 Å away from it.", "From its element at 0 K, whatever else that would form, it costs 4.29 eV less.", "At a charge of +1 the defect can capture a hole from the valence-band top, which frees 2.47 eV. The atoms then move, by 6.9 amu^½ Å in mass-weighted distance, and give 0.25 eV to phonons, so the emission peaks at 2.22 eV. Of that relaxation, 0.12 eV is the correction for the cell's size, mostly for the ions' polarisation beyond it. The motion and its forces are only those within the cell. By the forces that set off that motion, the phonons' mean energy is 44 meV, and so the Huang–Rhys factor is 5.6. That makes the band 0.25 eV wide at half its height in the cold, and 0.30 eV at 300 K. The two states' parabolas cross 4.9 eV up, which is the classical barrier to capture without light. Any error in HSE06's gap passes into these energies. Stiff modes rule the phonons' mean energy, and far softer ones the atoms' motion, so that Huang–Rhys factor can't be trusted. In our tests in GaN, this method's emission peaks were 0.15 to 0.9 eV too low.", "No run was made at a negative charge, since the search stops where PBEsol shows no level of the defect's own for more electrons, so such a state isn't ruled out.", "Each charge's spin was chosen at a k-point that splits degenerate levels, and in PBEsol unless another came close there, so a higher one may be the true one. Only its likeliest places were calculated, so a lower one may have been missed. Only the nearest neighbours are listed, so longer bonds may be left out. HSE06 often makes so wide a gap too narrow, by a few tenths of an eV or, in the widest, by over 2 eV, so levels may lie further from one edge or both than is given, and one just inside the true gap may be missed. The edges' error also passes into the formation energies of charged states, and of those with a shallow or localised carrier."]}, "run_times": {"this_property": ["Our DFT code, r²SCAN single point (28 atoms, 20 k-points): 17 s on 4 vCPUs (AMD EPYC).", "Our DFT code, HSE06 single point with band energies (28 atoms, 12 k-points, bands at 1 k-point): 1.8 min on 16 vCPUs (AMD EPYC).", "Our DFT code, r²SCAN single point with band energies (28 atoms, 40 k-points, bands at 4 k-points): 12 s on 16 vCPUs (AMD EPYC).", "Our DFT code, r²SCAN DFPT Γ-point phonons, permittivity and Born charges with their ground state (28 atoms, 20 k-points, 80-point k-mesh for the density and further k-points of its own for the field's response): 2.5 min on 16 vCPUs (AMD EPYC).", "pydefect, finite-size charge corrections, 9 runs: 2 to 3 s each on 4 vCPUs, summing to 25 s.", "Its runs, timed or not, include those on the perfect crystal, and any on an element, but not those behind its hull of competing phases."]}}